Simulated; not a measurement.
{"material": "amorphous Al₇₆Zr₂₄ oxynitride with 40% N", "family": "silicate glasses and oxynitrides", "design": {"base": "Al", "second": "Zr", "second_percent": 24, "third": null, "third_percent": 0, "fourth": null, "fourth_percent": 0, "nitrogen": 40}, "nominal_atomic_percent": {"Al": 32.34, "N": 22.98, "O": 34.47, "Zr": 10.21}, "method": "One cell of this glass, which learned potentials quenched from the melt and DFT then relaxed. One cell's values scatter about the glass's. Springs kept the hot anions from pairing. So fast a quench leaves more disorder than a real glass has, and the composition may really crystallise or unmix. VASP then calculated the cells in r²SCAN+rVV10 at one k-point, without spin. A cell counts as relaxed if no force is over 0.15 eV/Å. A learned potential proposes how the ions follow a strain or a field, and directions in which it slides are pinned. That can leave one cell's modulus a fifth too high. The moduli are Voigt's averages, an upper bound. Neighbours are counted within 1.32 times the cation's usual distance to its three nearest anions, and their means are over the cations. The mean bond length averages each kind of bond's median. The formation energy is from the elements' crystals and molecules, whose runs had their own cutoff and k-meshes, with no correction. The electrons' responses are plain r²SCAN's. The spectrum is of independent electrons on a finer mesh, with the empty bands raised by HSE06's shift. Tauc's line is fitted where α is 30,000 to 200,000 per cm, and no gap is given where it ends well below the cells' lowest transitions. The index is at 633 nm, from ε∞ in a finite field, with that spectrum's dispersion.", "check_against_measurements": {"summary": "Against measurements on dense films and bulk glasses of oxides and oxynitrides, this method's mean error, and its root-mean-square error in a change, were: density 1% low and 5% (45 cases); Young's modulus 18% low and 21% (29 cases); index 1% high and 3% (34 cases); dielectric constant κ 3% low and 37% (76 cases); Tauc gap 13% low and 23% (31 cases, and 1 with no value). Over amorphous materials of all sorts, they were 1% high and 2% for 50 bond lengths, and 1% high and 13% for 53 coordination numbers. No formation energy or thermal conductivity was compared.", "properties": {"density": {"bar": "met", "least_change_taken_as_resolved": "12%"}, "Young's modulus": {"bar": "missed, with an error in a change of 21% (23% among films), against a bar of 11% and 64% for predicting no change", "least_change_taken_as_resolved": "26%"}, "refractive index": {"bar": "missed, with an error in a change of 4.1% among films, against a bar of 3.5% and 19% for predicting no change", "least_change_taken_as_resolved": "7%"}, "dielectric constant κ": {"bar": "missed, with an error in a change of 37% (45% among films), against a bar of 15% and 90% for predicting no change", "least_change_taken_as_resolved": "45%"}, "Tauc gap": {"bar": "missed, with an error in a change of 23%, against a bar of 9% and 39% for predicting no change", "least_change_taken_as_resolved": "26%"}, "mean bond length": {"bar": "missed, with an error in a change of 2.7% among films, against a bar of 2% and 22% for predicting no change", "least_change_taken_as_resolved": "4%"}, "mean coordination number": {"bar": "missed, with an error in a change of 13% (15% among films), against a bar of 10% and 69% for predicting no change", "least_change_taken_as_resolved": "17%"}}}, "atoms_in_the_cell": {"Al": 31, "N": 23, "O": 34, "Zr": 11}, "density_g_per_cm3": 3.98, "youngs_modulus_gpa": 174.675, "mean_coordination": 4.667, "mean_bond_length_angstrom": 1.952, "formation_energy_ev_per_atom": -2.513, "static_dielectric_constant": 14.26, "refractive_index": 2.081, "tauc_gap_ev": 3.945, "bulk_modulus_gpa": 139.328, "shear_modulus_gpa": 67.649, "electronic_dielectric_constant": 4.165, "hse06_gap_between_levels_at_gamma_ev": 3.528, "failures": [], "structure_from_the_learned_potential": {"cubic_cell_side_angstrom": 10.413, "positions_angstrom": {"Al": [[3.861, 9.694, 9.642], [4.391, 9.803, 5.819], [2.131, 0.236, 7.223], [4.451, 9.723, 2.995], [4.892, 2.453, 5.87], [7.762, 1.045, 6.012], [8.358, 9.521, 3.44], [9.551, 4.748, 0.737], [1.444, 1.089, 9.766], [5.488, 0.599, 8.077], [9.414, 10.392, 8.367], [2.47, 6.667, 8.479], [0.533, 8.64, 9.445], [7.758, 2.63, 8.031], [2.84, 7.762, 0.966], [1.239, 2.803, 1.873], [6.952, 5.502, 7.497], [1.239, 3.842, 8.485], [10.117, 9.615, 5.398], [2.121, 7.806, 5.673], [9.237, 6.719, 3.896], [4.249, 4.281, 8.402], [4.229, 7.361, 3.693], [8.999, 1.944, 0.387], [9.705, 7.847, 1.273], [5.126, 6.83, 9.71], [1.29, 5.779, 3.095], [2.104, 1.39, 4.767], [8.167, 7.349, 9.391], [6.506, 4.041, 10.334], [1.867, 4.737, 0.403]], "N": [[3.496, 7.829, 9.586], [7.428, 4.25, 8.72], [2.829, 0.314, 0.422], [4.0, 3.849, 6.629], [8.371, 1.256, 9.197], [8.049, 8.652, 1.878], [4.445, 8.128, 1.962], [0.864, 10.18, 8.534], [8.483, 8.192, 4.771], [6.344, 1.803, 6.958], [3.764, 1.08, 5.469], [0.487, 4.478, 1.976], [9.088, 8.944, 9.592], [5.14, 8.736, 4.522], [2.646, 4.948, 9.095], [5.524, 5.544, 0.663], [2.91, 3.275, 1.094], [1.034, 8.514, 0.805], [0.072, 5.606, 4.782], [0.334, 1.549, 0.782], [5.535, 0.19, 9.878], [6.564, 7.876, 10.146], [8.08, 7.025, 7.602]], "O": [[7.808, 5.955, 3.103], [2.538, 7.085, 4.132], [2.571, 6.059, 1.473], [5.638, 3.169, 4.314], [9.003, 6.418, 0.341], [2.775, 4.623, 3.655], [2.916, 9.094, 6.475], [6.157, 6.215, 5.909], [1.553, 1.691, 3.147], [8.235, 3.267, 3.889], [7.969, 0.984, 1.55], [7.502, 0.502, 4.322], [5.223, 0.766, 2.381], [5.764, 3.144, 1.585], [0.721, 7.124, 8.53], [5.044, 3.098, 9.523], [1.331, 2.944, 5.329], [8.875, 2.351, 6.559], [5.797, 9.581, 6.993], [5.236, 5.924, 3.426], [2.512, 6.453, 6.716], [8.807, 10.118, 6.648], [0.458, 4.551, 7.089], [1.734, 2.192, 8.413], [3.693, 0.319, 8.161], [8.227, 3.551, 0.79], [10.073, 10.004, 3.598], [0.438, 8.126, 5.978], [5.257, 5.812, 8.284], [0.012, 7.089, 2.692], [8.246, 4.915, 6.02], [2.707, 9.837, 3.298], [0.274, 4.27, 9.873], [1.017, 0.381, 5.776]], "Zr": [[9.965, 6.41, 6.803], [6.804, 4.872, 4.497], [4.229, 4.526, 2.106], [6.902, 8.101, 6.036], [6.896, 2.013, 2.914], [9.81, 3.637, 5.229], [6.437, 7.12, 1.771], [7.393, 9.859, 0.138], [4.399, 1.706, 0.59], [2.457, 4.638, 5.654], [1.227, 10.289, 2.093]]}}, "structure_relaxed_by_dft": {"cubic_cell_side_angstrom": 10.413, "positions_angstrom": {"Al": [[3.861, 9.693, 9.639], [4.395, 9.801, 5.817], [2.133, 0.229, 7.22], [4.444, 9.723, 2.992], [4.895, 2.455, 5.863], [7.753, 1.037, 6.014], [8.351, 9.529, 3.442], [9.548, 4.747, 0.734], [1.442, 1.079, 9.762], [5.483, 0.61, 8.076], [9.415, 10.397, 8.369], [2.466, 6.661, 8.476], [0.533, 8.633, 9.438], [7.756, 2.634, 8.032], [2.837, 7.761, 0.968], [1.236, 2.798, 1.87], [6.953, 5.512, 7.495], [1.232, 3.84, 8.487], [10.113, 9.605, 5.403], [2.121, 7.803, 5.67], [9.237, 6.715, 3.893], [4.258, 4.285, 8.399], [4.224, 7.358, 3.695], [8.994, 1.943, 0.391], [9.71, 7.849, 1.275], [5.127, 6.83, 9.71], [1.29, 5.783, 3.102], [2.099, 1.389, 4.764], [8.174, 7.349, 9.396], [6.506, 4.048, 10.336], [1.86, 4.736, 0.409]], "N": [[3.493, 7.828, 9.583], [7.435, 4.258, 8.719], [2.825, 0.318, 0.415], [4.013, 3.853, 6.627], [8.367, 1.26, 9.197], [8.051, 8.648, 1.881], [4.437, 8.129, 1.964], [0.863, 10.174, 8.531], [8.484, 8.186, 4.767], [6.342, 1.814, 6.957], [3.763, 1.08, 5.463], [0.498, 4.481, 1.963], [9.092, 8.948, 9.591], [5.145, 8.736, 4.517], [2.648, 4.942, 9.096], [5.517, 5.548, 0.663], [2.913, 3.268, 1.1], [1.036, 8.513, 0.8], [0.065, 5.601, 4.778], [0.332, 1.535, 0.783], [5.537, 0.181, 9.873], [6.569, 7.868, 10.151], [8.079, 7.034, 7.604]], "O": [[7.807, 5.957, 3.106], [2.527, 7.085, 4.123], [2.575, 6.057, 1.479], [5.636, 3.167, 4.315], [9.021, 6.422, 0.336], [2.775, 4.625, 3.667], [2.922, 9.088, 6.467], [6.157, 6.222, 5.908], [1.547, 1.69, 3.146], [8.236, 3.264, 3.887], [7.976, 0.982, 1.557], [7.492, 0.499, 4.326], [5.223, 0.76, 2.377], [5.764, 3.151, 1.584], [0.721, 7.117, 8.527], [5.048, 3.098, 9.519], [1.335, 2.947, 5.328], [8.867, 2.345, 6.558], [5.804, 9.594, 6.993], [5.236, 5.927, 3.426], [2.52, 6.451, 6.712], [8.808, 10.116, 6.651], [0.461, 4.55, 7.089], [1.728, 2.191, 8.418], [3.69, 0.316, 8.158], [8.222, 3.549, 0.79], [10.062, 10.013, 3.607], [0.437, 8.116, 5.974], [5.265, 5.815, 8.286], [0.016, 7.096, 2.696], [8.253, 4.924, 6.017], [2.7, 9.833, 3.291], [0.272, 4.27, 9.872], [1.022, 0.371, 5.772]], "Zr": [[9.958, 6.399, 6.797], [6.801, 4.881, 4.502], [4.225, 4.528, 2.112], [6.909, 8.113, 6.042], [6.893, 2.015, 2.916], [9.809, 3.622, 5.231], [6.431, 7.136, 1.773], [7.396, 9.858, 0.137], [4.395, 1.708, 0.594], [2.467, 4.633, 5.661], [1.214, 10.285, 2.089]]}}, "run_times": ["melt and quench on the learned potential PET-MAD-S 1.6 (with VASP's single points, to correct its pressure), 6 runs (99 to 101 atoms): 5,916 to 6,649 s each on 4 vCPUs (AMD EPYC).", "r²SCAN+rVV10 relaxation in VASP, 6 runs (99 to 101 atoms): 161 to 403 s each on 16 vCPUs (AMD EPYC, Intel Xeon).", "r²SCAN response to a field in VASP, 4 runs (99 to 101 atoms): 703 to 1,583 s each on 16 vCPUs (AMD EPYC, Intel Xeon).", "r²SCAN+rVV10 force constants in VASP, 4 runs (99 to 101 atoms): 479 to 611 s each on 16 vCPUs (AMD EPYC).", "r²SCAN+rVV10 elastic constants in VASP, 6 runs (99 to 101 atoms): 458 to 905 s each on 16 vCPUs (AMD EPYC, Intel Xeon).", "HSE06 levels in VASP, 4 runs (99 to 101 atoms): 125 to 179 s each on 16 vCPUs (AMD EPYC, Intel Xeon).", "r²SCAN optical spectrum in VASP, 4 runs (99 to 101 atoms): 424 to 707 s each on 16 vCPUs (AMD EPYC, Intel Xeon)."]}